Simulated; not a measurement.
{"formula": "InGe6Se8", "space_group": "R-3", "property": "Bader charges", "method": {"name": "r²SCAN+rVV10, with Bader's analysis of the density", "program": "our DFT code", "known_error": "In our tests on over 100 crystals, our DFT code's and VASP's mean charges of an element differed by 0.01 e in the median, and by about 0.3 e at most, in perchlorates, where our DFT code's match a calculation with all the electrons."}, "notes": ["Sites are numbered by element in the order of the structure's list, and are given only where an element's atoms differ by 0.05 e or more.", "A Bader charge is not an oxidation state: in a salt it's usually smaller, and in an alloy it also counts how the atoms share the space.", "Our own script averages the atoms' charges, and gives any maximum of the density on a bond between two like atoms of a non-metal or metalloid to those atoms.", "Electrons between the atoms, as in an electride, count as an atom's unless the density has a maximum there."], "values": {"mean_charges_e": {"In": 1.22, "Ge": 0.65, "Se": -0.64}, "charges_of_unlike_sites_e": {"Se1": -0.59, "Se2": -0.66}, "mean_basin_volumes_Å3": {"In": 16.6, "Ge": 20.0, "Se": 29.9}}, "structure": {"cell": {"a": 9.245, "c": 15.333}, "sites": [["In", "3a", 0, 0, 0], ["Ge", "18f", 0.0029, 0.2405, 0.3615], ["Se", "6c", 0, 0, 0.2798], ["Se", "18f", 0.0416, 0.7698, 0.0956]], "relaxed_in": "r²SCAN+rVV10", "starting_structure": "a calculated one from the Alexandria database"}, "ground_state": {"method": "r²SCAN+rVV10", "program": "our DFT code", "energy_above_hull_meV_per_atom": 117, "magnetic_order": "none"}, "notes_on_the_results": {"notes": ["The remaining notes are on the crystal's structure and ground state.", "The ground state's Fermi level lies about 0.3 eV below a gap of about 0.9 eV, with 1 hole between them for every 15 atoms."]}, "run_times": {"this_property": ["Our DFT code, r²SCAN+rVV10 single point with Bader charges (15 atoms, 7×7×7 k-mesh): 22 s on 16 vCPUs (AMD EPYC)."]}}